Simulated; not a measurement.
{"formula": "Y3GeS6", "space_group": "Cmc2_1", "property": "electric field gradients and quadrupole couplings", "method": {"name": "r²SCAN", "program": "dft", "known_error": "In our tests on 74 crystals, 83 quadrupole couplings of various elements lay typically 10% from the measured ones, and within 25% four times in five, though small ones can be far off."}, "notes": ["The gradients are for atoms at rest. Vzz is the tensor's principal value of largest size. A coupling is the size of eQVzz/h, for the isotope's tabulated quadrupole moment Q (Stone, IAEA, INDC(NDS)-0833, 2021). A site's number counts its element's sites in the structure's order."], "caution": "Some of these results are doubtful; see the notes after them.", "structure": {"cell": {"a": 10.663, "b": 13.276, "c": 6.574}, "sites": [["Y", "4a", 0, 0.0981, 0], ["Y", "8b", 0.1854, 0.4006, 0.0806], ["Ge", "4a", 0, 0.2999, 0.6233], ["S", "4a", 0, 0.283, 0.2501], ["S", "4a", 0, 0.4624, 0.7748], ["S", "8b", 0.1622, 0.0294, 0.2894], ["S", "8b", 0.1675, 0.2325, 0.8033]], "relaxed_in": "r²SCAN", "starting_structure": "a calculated one from the Alexandria database"}, "values": {"sites": {"Y1": {"Vzz_1e21_V_per_m2": -2.65, "asymmetry": 0.74}, "Y2": {"Vzz_1e21_V_per_m2": -6.8, "asymmetry": 0.62}, "Ge": {"Vzz_1e21_V_per_m2": 2.45, "asymmetry": 0.03, "isotope": "73Ge", "quadrupole_coupling_size_MHz": 11.6, "highest_NQR_line_MHz": 1.93}, "S1": {"Vzz_1e21_V_per_m2": 12.7, "asymmetry": 0.11, "Vzz_axis": "towards a neighbouring Ge", "isotope": "33S", "quadrupole_coupling_size_MHz": 21.3, "highest_NQR_line_MHz": 10.7}, "S2": {"Vzz_1e21_V_per_m2": 9.08, "asymmetry": 0.15, "Vzz_axis": "towards a neighbouring Ge", "isotope": "33S", "quadrupole_coupling_size_MHz": 15.2, "highest_NQR_line_MHz": 7.65}, "S3": {"Vzz_1e21_V_per_m2": 0.94, "asymmetry": 0.83, "Vzz_axis": "at 53° to its shortest bond (to Y)", "isotope": "33S", "quadrupole_coupling_size_MHz": 1.58, "highest_NQR_line_MHz": 0.878}, "S4": {"Vzz_1e21_V_per_m2": 11.2, "asymmetry": 0.3, "Vzz_axis": "towards a neighbouring Ge", "isotope": "33S", "quadrupole_coupling_size_MHz": 18.8, "highest_NQR_line_MHz": 9.53}}}, "ground_state": {"method": "r²SCAN", "program": "dft", "energy_above_hull_meV_per_atom": 81, "magnetic_order": "none"}, "notes_on_the_results": {"notes": ["By Löwdin's projections, S1's p orbital along the axis of Vzz holds 1.36 electrons, and the two across it 1.67 each on average; S2's p orbital along the axis of Vzz holds 1.39 electrons, and the two across it 1.66 each on average; S4's p orbital along the axis of Vzz holds 1.37 electrons, and the two across it 1.66 each on average. These counts move charge from anions to cations, so they compare only between sites with like neighbours, and to about 0.03 electron. In our tests such counts followed large changes of a gradient, but not always those of about 10%.", "At Y1, Y2 and Ge, a coarser mesh of k-points may change the gradient by up to a quarter, or by 0.04 × 10²¹ V/m² where it is small.", "Where the asymmetry is near 1, Vzz's sign and axis say little."]}, "run_times": {"this_property": ["r²SCAN single point with electric field gradients, 2 runs (20 atoms): 30 s (200 k-points) and 60 s (448 k-points) on 16 vCPUs (Intel Xeon).", "r²SCAN single point (20 atoms, 200 k-points): 46 s on 16 vCPUs (Intel Xeon).", "Together these used 36 vCPU-minutes."]}}